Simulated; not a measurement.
{"formula": "KIO3", "space_group": "R3c", "property": "piezoelectric response", "method": {"name": "r²SCAN, from the Berry phases and stresses of strained cells, the Born charges and the vibrations at Γ, at 0 K", "program": "dft", "known_error": "In our tests of r²SCAN on three crystals like wurtzite, d₃₃ was 2 to 20% from the measured one, and a soft crystal's coefficients, or those whose electrons' and atoms' parts largely cancel, can be much further off."}, "notes": ["The coefficients are the independent ones of one domain, in Voigt's notation, with x along a and y in the plane of a and b. e is for a held strain, and d for a free crystal. Both change sign in the inverted crystal.", "The values leave out spin–orbit coupling.", "The remaining notes are on the crystal's structure and ground state.", "The gap in r²SCAN is typically 20 to 30% too narrow, by our tests.", "With spin–orbit coupling a gap in r²SCAN is usually too narrow, so it needn't be nearer the real one than the gap without."], "caution": "Some of these results are doubtful; see the notes after them.", "values": {"largest_longitudinal_e_C_per_m2": 1.36, "largest_longitudinal_d_pC_per_N": 73.5, "largest_shear_d_pC_per_N": 66.3, "size_of_hydrostatic_d_pC_per_N": 47.4, "largest_longitudinal_g_mV_m_per_N": 436, "largest_thickness_coupling_k2_percent": 47.0, "largest_shear_thickness_coupling_k2_percent": 20.3, "largest_clamped_film_e31f_C_per_m2": 0.58, "largest_harvesting_figure_GPa": 2.2, "e_C_per_m2": {"e15": 0.41, "e22": 0.04, "e31": 0.48, "e33": 1.36}, "d_pC_per_N": {"d15": 25.9, "d22": 6.0, "d31": -13.0, "d33": 73.5}, "elastic_constants_GPa": {"C11": 48.2, "C12": 27.8, "C13": 20.0, "C33": 25.5, "C44": 17.4, "C14": 3.1}}, "structure": {"cell": {"a": 6.295, "c": 15.536}, "sites": [["K", "6a", 0, 0, 0], ["I", "6a", 0, 0, 0.2496], ["O", "18b", 0.047, 0.4632, 0.4711]], "relaxed_in": "r²SCAN", "starting_structure": "a calculated one from the Materials Project"}, "ground_state": {"method": "r²SCAN", "program": "dft", "energy_above_hull_meV_per_atom": 0, "magnetic_order": "none"}, "notes_on_the_results": {"notes": ["The longitudinal e is largest in size along c, at +1.36 C/m². Of that, +0.14 comes from the electrons with the atoms held, and +1.22 from the atoms' shifts.", "A plate's most nearly longitudinal thickness vibration has a coupling k² of up to 47.0%, with the plate's normal along c. Along it, the static permittivity with the cell held is 9.2, and the stiffness against stretching is 26 GPa. A shear thickness vibration's k² is up to 20.3%, with the normal along (x, y, z) = (0.00, −0.64, 0.77). Its motion is along (x, y, z) = (0.00, 0.70, 0.72), with an e of 0.40 C/m² in size and a stiffness at zero field of 7.9 GPa. The static permittivity along that normal is 9.2.", "In a film that its substrate holds in the plane, the transverse coefficient e₃₁,f, which is the charge on its faces for a stretch in the plane, is up to 0.58 C/m² in size, with the film's normal along c. With that normal, e₃₁,f is −0.58 C/m² for any stretch in the plane. Of the −0.58, +0.06 comes from the electrons with the atoms held, and −0.64 from the atoms' shifts, to which the vibration at 328 cm⁻¹ (79% O and 21% I, by kinetic energy) gives −0.46. The harvesting figure e₃₁,f²/ε is up to 2.2 GPa, with the normal along c, where the film's relative permittivity is 17.3.", "In size, the largest longitudinal d is 73.5 pC/N, along c. The largest voltage coefficient g of a plate with electrodes on its faces, which is d over the free crystal's permittivity, both along its normal, is 436 mV m/N, along c. The largest shear coefficient of any cut is 66.3 pC/N in size, with the field along (x, y, z) = (0.00, −0.65, 0.76), and the shear in a plane that contains the field. The hydrostatic coefficient, which is the polarisation that an equal pressure on all sides gives, is 47.4 pC/N in size. The least principal strain coefficient for a field along the polar axis is too unsure to count as a result, since a small error in the forces would change it by more than a quarter. The smaller entries of d are as uncertain, though the largest is firm.", "Without the outer atoms of its molecular groups or complex anions, the crystal is within 0.2 Å of having an inversion centre. So the effect rests on the orientation that those have here.", "Those oversensitive figures came out as follows: the least principal strain coefficient −13.0 pC/N."]}, "run_times": {"this_property": ["r²SCAN DFPT Γ-point phonons, permittivity and Born charges with their ground state (10 atoms, 4×4×4 k-mesh, further k-points of its own for the field's response): 29 s on 16 vCPUs (AMD EPYC).", "r²SCAN single point with Berry-phase polarisation, 5 runs (10 atoms, 4×4×4 k-mesh): 8 to 14 s each on 4 vCPUs, summing to 50 s.", "Together these used 11 vCPU-minutes."]}}